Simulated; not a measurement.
{"formula": "YHf3Zr2N6", "space_group": "C2/m", "property": "plasma frequency and Fermi velocity", "method": {"name": "r²SCAN", "program": "The DFT code and BoltzTraP2 26.3.1", "known_error": "In our tests on 28 metals, its plasma frequencies missed the measured ones by 13% in the median and were mostly too high, most of all in the magnets Fe and FeSn, at 1.7 and 2.6 times the measured."}, "notes": ["The sums over the Fermi surface are at 300 K, without spin–orbit coupling. The plasma frequency is Drude's, unscreened. All electrons are taken to have one mean free path λ, which isn't calculated. Correlations that make electrons heavier are left out."], "caution": "Some of these results are doubtful; see the notes after them.", "structure": {"cell": {"a": 14.234, "b": 3.241, "c": 6.535, "beta": 103.87}, "sites": [["Y", "2a", 0, 0, 0], ["Hf", "2c", 0, 0, 0.5], ["Hf", "4i", 0.3313, 0, 0.169], ["Zr", "4i", 0.3287, 0, 0.6589], ["N", "4i", 0.1609, 0, 0.5912], ["N", "4i", 0.1713, 0, 0.0768], ["N", "4i", 0.4982, 0, 0.2647]], "relaxed_in": "r²SCAN", "starting_structure": "a calculated one from the Alexandria database"}, "values": {"plasma_frequency_eV": 5.11, "rms_fermi_velocity_1e5_m_per_s": 6.68, "resistivity_times_mean_free_path_1e-16_ohm_m2": 13.7, "lowest_plasma_frequency_eV": 3.88, "highest_plasma_frequency_eV": 5.95, "resistivity_times_mean_free_path_along_best_axis_1e-16_ohm_m2": 10.8, "resistivity_times_mean_free_path_along_worst_axis_1e-16_ohm_m2": 19.6}, "ground_state": {"method": "r²SCAN", "program": "dft", "energy_above_hull_meV_per_atom": 42, "magnetic_order": "none"}, "notes_on_the_results": {"notes": ["The plasma frequency is 5.95 eV along b, 5.28 along c and 3.88 normal to the bc plane, with a root mean square of 5.11. On their own k-mesh, these sums have 0.27 states per eV and atom at the Fermi level.", "The resistivity times λ is 10.8 × 10⁻¹⁶ Ω m² along b, 13.4 at 4° from c and 19.6 at 4° from the normal to the bc plane, with a harmonic mean of 13.7.", "A check of the slopes at some points suggests that the interpolation makes the plasma frequency about 4% too low."]}, "run_times": {"this_property": ["r²SCAN single point with band energies, 14 runs (12 atoms, 288 k-points): from 15 s (bands at 144 k-points) to 51 s (bands at 1,549 k-points) on 16 vCPUs, summing to 6.7 min.", "BoltzTraP2, band interpolation and Boltzmann transport, 4 runs (12 atoms): from 8 s (4 bands, 144 irreducible k-points) to 49 s (6 bands, 2,799 irreducible k-points) on 4 vCPUs (Intel Xeon), summing to 86 s.", "BoltzTraP2, band interpolation and Boltzmann transport (12 atoms, 6 bands, 7,743 irreducible k-points): 2.6 min on 32 vCPUs (Intel Xeon).", "Together these used 3.2 vCPU-hours."]}}